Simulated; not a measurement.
{"formula": "MgScGaO4", "space_group": "Imma", "property": "electronic permittivity and Born charges", "method": {"name": "HSE06 perturbation theory, with the ions held, on the structure from r²SCAN", "program": "dft", "known_error": "In our tests of HSE06 on 19 crystals without moments, the electronic permittivity was typically 2% from the measured one, and at worst 35% too low."}, "notes": ["The indices and the reflectance, at normal incidence, hold well below the gap and above the vibrations, and the polarisability is by Clausius and Mossotti's relation. A single permittivity is a mean over directions, and the single index and the reflectance follow from the mean electronic permittivity. The principal indices are listed lowest first, and the birefringence is their spread.", "Tensors have x along a and y in the plane of a and b, and a Born tensor is that of the atom at its site's listed position, with a row for each direction of the field. An element's sites are numbered in the structure's order.", "The structure's stability wasn't tested in HSE06.", "The remaining notes are on the crystal's structure and ground state.", "The gap in r²SCAN is typically 20 to 30% too narrow, by our tests."], "structure": {"cell": {"a": 5.943, "b": 6.068, "c": 8.454}, "sites": [["Mg", "4c", 0.25, 0.25, 0.25], ["Sc", "4a", 0, 0, 0], ["Ga", "4e", 0, 0.25, 0.6293], ["O", "8h", 0, 0.007, 0.2468], ["O", "8i", 0.2435, 0.25, 0.0031]], "relaxed_in": "r²SCAN", "starting_structure": "a calculated one from the Alexandria database"}, "values": {"electronic_permittivity": 3.53, "refractive_index": 1.88, "principal_refractive_indices": [1.862, 1.885, 1.888], "birefringence": 0.026, "reflectance_below_the_gap": 0.093, "electronic_polarisability_Å3_per_formula_unit": 8.32, "electronic_permittivity_tensor": [[3.47, 0, 0], [0, 3.55, 0], [0, 0, 3.56]], "born_charges_e": [{"site": "Mg", "mean": 2.05, "tensor": [[1.96, 0, 0.17], [0, 2.17, 0], [0.22, 0, 2.02]]}, {"site": "Sc", "mean": 3.65, "tensor": [[3.33, 0, 0], [0, 3.87, -0.3], [0, -0.27, 3.74]]}, {"site": "Ga", "mean": 3.07, "tensor": [[3.31, 0, 0], [0, 2.8, 0], [0, 0, 3.1]]}, {"site": "O1", "mean": -2.11, "tensor": [[-1.63, 0, 0], [0, -2.15, 0.44], [0, 0.35, -2.55]]}, {"site": "O2", "mean": -2.27, "tensor": [[-2.67, 0, 0.39], [0, -2.27, 0], [0.46, 0, -1.89]]}]}, "ground_state": {"method": "r²SCAN", "program": "dft", "energy_above_hull_meV_per_atom": 36, "magnetic_order": "none"}, "run_times": {"this_property": ["HSE06 single point (14 atoms, 16 k-points): 7 s on 16 vCPUs (AMD EPYC).", "HSE06 DFPT permittivity and Born charges with their ground state (14 atoms, 16 k-points, 32-point k-mesh for the field's response in a reduced basis, 384-point k-mesh for the sum of the electric susceptibility, 2×2×2 k-mesh for the exact exchange in that response): 19 min on 16 vCPUs (AMD EPYC).", "Together these used 5.0 vCPU-hours."]}}